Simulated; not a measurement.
{"formula": "C13H12O4", "space_group": "P2_1", "property": "band gap under pressure", "method": {"name": "r²SCAN+rVV10, from cells of slightly less and more volume with the shape and atoms relaxed, at 0 K", "program": "dft", "known_error": "In our tests of r²SCAN on nine mostly stiff crystals without moments, the gap's dE/d ln V was on average 1.0 eV from the measured one and its dE/dP 7 meV per GPa, though a soft crystal's error per GPa can be many times that."}, "notes": ["Its molecules, chains or layers are only weakly bound to one another, so the modulus, and any slope per GPa, is rough.", "The remaining notes are on the crystal's structure and ground state.", "In a crystal of molecules, the gap in r²SCAN+rVV10 was typically 35 to 45% narrower than by G₀W₀ in our tests."], "values": {"gap_slope_with_pressure_meV_per_GPa": -90.4, "gap_slope_with_log_volume_eV": 1.14, "least_direct_gap_slope_with_log_volume_eV": 1.03, "hydrostatic_bulk_modulus_GPa": 12.7}, "structure": {"cell": {"a": 9.63, "b": 4.61, "c": 11.672, "beta": 99.41}, "sites": [["C", "2a", 0.0516, -0.0201, 0.2902], ["C", "2a", 0.116, 0.1541, 0.3968], ["C", "2a", 0.163, 1, 0.0476], ["C", "2a", 0.1818, 0.8387, 0.2533], ["C", "2a", 0.2086, 0.1575, 0.9595], ["C", "2a", 0.2387, 0.0059, 0.1603], ["C", "2a", 0.2417, 0.9719, 0.4493], ["C", "2a", 0.2791, 0.8086, 0.6383], ["C", "2a", 0.331, 0.3231, 0.983], ["C", "2a", 0.3623, 0.1669, 0.1829], ["C", "2a", 0.3575, 0.1407, 0.5208], ["C", "2a", 0.3758, 0.0528, 0.6309], ["C", "2a", 0.4082, 0.3249, 0.0945], ["H", "2a", -0.0022, 0.1214, 0.2216], ["H", "2a", 0.0437, 0.1942, 0.4574], ["H", "2a", 0.0679, 0.8697, 0.0289], ["H", "2a", 0.1314, 0.3646, 0.6846], ["H", "2a", 0.1549, 0.3619, 0.3712], ["H", "2a", 0.1567, 0.6172, 0.223], ["H", "2a", 0.1496, 0.1491, 0.872], ["H", "2a", 0.3657, 0.4494, 0.9147], ["H", "2a", 0.4103, 0.3145, 0.4829], ["H", "2a", 0.423, 0.1663, 0.2697], ["H", "2a", 0.4478, 0.1357, 0.7043], ["H", "2a", 0.5054, 0.4474, 0.1118], ["O", "2a", 0.0422, 0.2625, 0.6825], ["O", "2a", 0.2028, 0.7604, 0.5322], ["O", "2a", 0.2652, 0.6593, 0.7212], ["O", "2a", 0.2859, 0.8199, 0.3582]], "relaxed_in": "r²SCAN+rVV10", "starting_structure": "a measured one from the Crystallography Open Database"}, "ground_state": {"method": "r²SCAN+rVV10", "program": "dft", "energy_above_hull_meV_per_atom": 225, "band_gap_eV": 2.92, "magnetic_order": "none"}, "notes_on_the_results": {"notes": ["With 2% less and more volume (steps of 0.02 in ln V), and the shape and atoms relaxed, the pressure changes by +0.28 and −0.23 GPa, which is a bulk modulus of 12.7 GPa. Each 1% of volume changes a by 0.35%, b by 0.45% and c by 0.17%, and the angles too.", "The r²SCAN+rVV10 gap changes by −23 meV when squeezed and by +23 meV when stretched, so dE/d ln V is 1.14 eV and dE/dP is −90.4 meV per GPa.", "The least direct gap changes by −21 meV when squeezed and by +20 meV when stretched, so its dE/d ln V is 1.03 eV and its dE/dP is −81.3 meV per GPa.", "The remaining notes are on the crystal's structure and ground state.", "Its volume ends 8% smaller than in the measured structure from which it began. The calculation leaves out thermal and zero-point expansion."]}, "run_times": {"this_property": ["r²SCAN+rVV10 relaxation in a fixed cell, 9 runs (58 atoms, 84 k-points): from 13 s (1 step) to 5.2 min (11 steps) on 16 vCPUs, summing to 17 min.", "r²SCAN+rVV10 single point with band energies, 3 runs (58 atoms, 24 k-points, bands at 41 k-points): 28 to 50 s each on 16 vCPUs (Intel Xeon), summing to 2.0 min.", "Together these used 5.1 vCPU-hours."]}}